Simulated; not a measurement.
{"series": "Capture at the (0/-1) level of defects on a site of O in hexagonal La₂O₃", "what_changes": "the atom that is put in", "about": "These values are gathered from the members' own records, and the series may have further members that aren't given here. A pair of members is compared in the methods that have both. The methods disagree on it if two put it in opposite orders, each by more than any stated margin, and it's otherwise too close to tell if one is within that margin. Signs are counted likewise. A percentage is null where the mean size is within the margin. Agreement between methods doesn't show that they're right.", "quantities": [{"quantity": "the level above the valence band, in eV", "methods_and_checks": ["DFT, in supercells of 120 to 224 sites, with the screened hybrid HSE06, r²SCAN with 1/ε∞ of exact exchange (DD-r²SCAN), the middle-range hybrid HISS and plain r²SCAN. Each has its own band edges and its own curves, along the line between the two charges' minima. A small v is a vacancy. HSE06's levels passed their lab check, missing 55 measured ones, mostly in Si, Ge and GaN, by 0.13 eV on average (10% of the gap), while HISS's and r²SCAN's failed it. HSE06's differences within a host missed by 0.14 eV, nearly their own mean size, its only three in oxides were about 0.4 eV too shallow, and no gate oxide or silicon nitride was checked."], "members": [{"member": "v_O", "note": "It lies on site 1 of O's 2 kinds (6 La at a mean 2.73 Å in the crystal). Its own record has further notes. The carrier lies on a few of the host's atoms, with much of it far from the defect. So this is probably the host's own polaron, held at most by the defect's charge and strain.", "HSE06": 4.97, "DD-r²SCAN": 5.49, "HISS": 5.65, "r²SCAN": 4.2}, {"member": "C_O", "note": "Its own record has further notes.", "HSE06": 3.0, "DD-r²SCAN": 3.56, "HISS": 3.7, "r²SCAN": 2.3}, {"member": "N_O", "HSE06": 2.3, "DD-r²SCAN": 2.9, "HISS": 3.02, "r²SCAN": 1.6}, {"member": "F_O", "note": "It lies on site 1 of O's 2 kinds (6 La at a mean 2.73 Å in the crystal). Its own record has further notes. The carrier lies on a few of the host's atoms, with much of it far from the defect. So this is probably the host's own polaron, held at most by the defect's charge and strain. Its -1 is a form that was reached from a neighbouring charge, 0.17 eV (3% of the gap) under the search's, and other members may have such a form uncounted.", "HSE06": 4.96, "DD-r²SCAN": 5.53, "HISS": 5.65}], "agreement": {"margin": 0.03, "all methods": {"on_each_member's_sign": {"agree": 4, "disagree": 0}, "on_each_pair's_order": {"agree": 5, "disagree": 0, "too_close_to_tell": 1}}, "DD-r²SCAN against HSE06": {"on_each_member's_sign": {"agree": 4, "disagree": 0}, "on_each_pair's_order": {"agree": 5, "disagree": 0, "too_close_to_tell": 1}, "mean_difference": 0.563, "mean_absolute_difference_as_percent_of_the_mean_size": 14.8, "mean_absolute_difference_in_changes_between_members_as_percent_of_their_mean_size": 2.5}, "HISS against HSE06": {"on_each_member's_sign": {"agree": 4, "disagree": 0}, "on_each_pair's_order": {"agree": 5, "disagree": 0, "too_close_to_tell": 1}, "mean_difference": 0.698, "mean_absolute_difference_as_percent_of_the_mean_size": 18.3, "mean_absolute_difference_in_changes_between_members_as_percent_of_their_mean_size": 1.3}, "r²SCAN against HSE06": {"on_each_member's_sign": {"agree": 3, "disagree": 0}, "on_each_pair's_order": {"agree": 3, "disagree": 0}, "mean_difference": -0.723, "mean_absolute_difference_as_percent_of_the_mean_size": 21.1, "mean_absolute_difference_in_changes_between_members_as_percent_of_their_mean_size": 2.6}}}, {"quantity": "the mean of the two charges' relaxation energies, in eV", "methods_and_checks": ["DFT, in supercells of 120 to 224 sites, with the screened hybrid HSE06, r²SCAN with 1/ε∞ of exact exchange (DD-r²SCAN), the middle-range hybrid HISS and plain r²SCAN. Each has its own band edges and its own curves, along the line between the two charges' minima. A small v is a vacancy. These missed their lab check: 20 in HSE06, mostly in GaN, were too large by 0.17 eV on average (53% of their mean), as an offset and not a factor, though changes within a host were good to 28%."], "members": [{"member": "v_O", "note": "It lies on site 1 of O's 2 kinds (6 La at a mean 2.73 Å in the crystal). Its own record has further notes. The carrier lies on a few of the host's atoms, with much of it far from the defect. So this is probably the host's own polaron, held at most by the defect's charge and strain. HSE06's, DD-r²SCAN's, HISS's and r²SCAN's rest on an extended curve.", "HSE06": 0.93, "r²SCAN": 0.73}, {"member": "C_O", "note": "Its own record has further notes.", "HSE06": 0.75, "DD-r²SCAN": 0.76, "HISS": 0.78, "r²SCAN": 0.7}, {"member": "N_O", "HSE06": 0.88, "DD-r²SCAN": 0.89, "HISS": 0.92, "r²SCAN": 0.81}, {"member": "F_O", "note": "It lies on site 1 of O's 2 kinds (6 La at a mean 2.73 Å in the crystal). Its own record has further notes. The carrier lies on a few of the host's atoms, with much of it far from the defect. So this is probably the host's own polaron, held at most by the defect's charge and strain. Its -1 is a form that was reached from a neighbouring charge, 0.17 eV (3% of the gap) under the search's, and other members may have such a form uncounted.", "DD-r²SCAN": 0.66, "HISS": 0.67}]}, {"quantity": "the classical barrier to capturing an electron, in eV, where the level is in the gap and the curves give one under 2.5", "methods_and_checks": ["DFT, in supercells of 120 to 224 sites, with the screened hybrid HSE06, r²SCAN with 1/ε∞ of exact exchange (DD-r²SCAN), the middle-range hybrid HISS and plain r²SCAN. Each has its own band edges and its own curves, along the line between the two charges' minima. A small v is a vacancy. These missed their lab check: half of 16 in HSE06 were 0.12 to 2.3 eV where the measured activation energy is under 0.09, so a high one doesn't show that the real capture is slow."], "members": [{"member": "v_O", "note": "It lies on site 1 of O's 2 kinds (6 La at a mean 2.73 Å in the crystal). Its own record has further notes. The carrier lies on a few of the host's atoms, with much of it far from the defect. So this is probably the host's own polaron, held at most by the defect's charge and strain. HSE06's, DD-r²SCAN's, HISS's and r²SCAN's rest on an extended curve.", "DD-r²SCAN": 0.04}, {"member": "C_O", "note": "Its own record has further notes."}, {"member": "N_O"}, {"member": "F_O", "note": "It lies on site 1 of O's 2 kinds (6 La at a mean 2.73 Å in the crystal). Its own record has further notes. The carrier lies on a few of the host's atoms, with much of it far from the defect. So this is probably the host's own polaron, held at most by the defect's charge and strain. Its -1 is a form that was reached from a neighbouring charge, 0.17 eV (3% of the gap) under the search's, and other members may have such a form uncounted.", "HSE06": 0.05, "DD-r²SCAN": 0.0, "HISS": 0.06}]}, {"quantity": "the classical barrier to capturing a hole, in eV, where the level is in the gap and the curves give one under 2.5", "methods_and_checks": ["DFT, in supercells of 120 to 224 sites, with the screened hybrid HSE06, r²SCAN with 1/ε∞ of exact exchange (DD-r²SCAN), the middle-range hybrid HISS and plain r²SCAN. Each has its own band edges and its own curves, along the line between the two charges' minima. A small v is a vacancy. These missed their lab check: half of 16 in HSE06 were 0.12 to 2.3 eV where the measured activation energy is under 0.09, so a high one doesn't show that the real capture is slow."], "members": [{"member": "v_O", "note": "It lies on site 1 of O's 2 kinds (6 La at a mean 2.73 Å in the crystal). Its own record has further notes. The carrier lies on a few of the host's atoms, with much of it far from the defect. So this is probably the host's own polaron, held at most by the defect's charge and strain. HSE06's is over 0.6."}, {"member": "C_O", "note": "Its own record has further notes. HSE06's and r²SCAN's rest on an extended curve."}, {"member": "N_O"}, {"member": "F_O", "note": "It lies on site 1 of O's 2 kinds (6 La at a mean 2.73 Å in the crystal). Its own record has further notes. The carrier lies on a few of the host's atoms, with much of it far from the defect. So this is probably the host's own polaron, held at most by the defect's charge and strain. Its -1 is a form that was reached from a neighbouring charge, 0.17 eV (3% of the gap) under the search's, and other members may have such a form uncounted. HSE06's is over 2.5."}]}]}